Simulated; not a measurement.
{"formula": "In6SnBi", "space_group": "P4/mmm", "property": "Bader charges", "method": {"name": "r²SCAN, with Bader's analysis of the density", "program": "our DFT code", "known_error": "In our tests on over 100 crystals, our DFT code's and VASP's mean charges of an element differed by 0.01 e in the median, and by about 0.3 e at most, in perchlorates, where our DFT code's match a calculation with all the electrons."}, "notes": ["Sites are numbered by element in the order of the structure's list, and are given only where an element's atoms differ by 0.05 e or more.", "A Bader charge is not an oxidation state: in a salt it's usually smaller, and in an alloy it also counts how the atoms share the space.", "Our own script averages the atoms' charges, and gives any maximum of the density on a bond between two like atoms of a non-metal or metalloid to those atoms.", "Electrons between the atoms, as in an electride, count as an atom's unless the density has a maximum there.", "The values leave out spin–orbit coupling.", "The remaining notes are on the crystal's structure and ground state.", "r²SCAN puts grey tin, the reference for Sn, about 0.1 eV per atom too far below white tin, the metal (against the real difference in Mehl et al., arXiv:2010.07168). So a metal's formation energy can be about 0.1 eV too high for each Sn atom, as our fit to measured intermetallics also finds, with a wide scatter. That changes its energy above the hull only where elemental Sn is a competing phase."], "values": {"mean_charges_e": {"In": 0.08, "Sn": -0.18, "Bi": -0.29}, "charges_of_unlike_sites_e": {"In1": 0.04, "In2": 0.06, "In3": 0.09}, "mean_basin_volumes_Å3": {"In": 26.2, "Sn": 29.1, "Bi": 32.5}}, "structure": {"cell": {"a": 4.971, "c": 8.866}, "sites": [["In", "1a", 0, 0, 0], ["In", "1b", 0, 0, 0.5], ["In", "4i", 0, 0.5, 0.2439], ["Sn", "1c", 0.5, 0.5, 0], ["Bi", "1d", 0.5, 0.5, 0.5]], "relaxed_in": "r²SCAN", "starting_structure": "a calculated one from the Alexandria database"}, "ground_state": {"method": "r²SCAN", "program": "our DFT code", "energy_above_hull_meV_per_atom": 86, "magnetic_order": "none"}, "run_times": {"this_property": ["Our DFT code, r²SCAN single point with Bader charges (8 atoms, 432 k-points): 24 s on 4 vCPUs (AMD EPYC)."]}}